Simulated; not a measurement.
{"formula": "C10H5F3N4S", "space_group": "P-1", "property": "band gap under pressure", "method": {"name": "r²SCAN+rVV10, from cells of slightly less and more volume with the shape and atoms relaxed, at 0 K", "program": "dft", "known_error": "In our tests of r²SCAN on nine mostly stiff crystals without moments, the gap's dE/d ln V was on average 1.0 eV from the measured one and its dE/dP 7 meV per GPa, though a soft crystal's error per GPa can be many times that."}, "notes": ["Its molecules, chains or layers are only weakly bound to one another, so the modulus, and any slope per GPa, is rough.", "The remaining notes are on the crystal's structure and ground state.", "In a crystal of molecules, the gap in r²SCAN+rVV10 was typically 35 to 45% narrower than by G₀W₀ in our tests."], "structure": {"cell": {"a": 7.059, "b": 7.776, "c": 9.65, "alpha": 109.05, "beta": 88.63, "gamma": 100.98}, "sites": [["C", "2i", 0.0037, 0.3493, 0.2126], ["C", "2i", 0.0009, 0.7742, 0.0528], ["C", "2i", 0.0849, 0.6759, 0.9217], ["C", "2i", 0.1687, 0.1599, 0.9605], ["C", "2i", 0.1685, 0.2817, 0.2256], ["C", "2i", 0.1928, 0.8801, 0.4917], ["C", "2i", 0.2392, 0.7476, 0.1915], ["C", "2i", 0.2484, 0.1841, 0.0952], ["C", "2i", 0.2495, 0.3098, 0.3651], ["C", "2i", 0.2571, 0.6096, 0.942], ["H", "2i", 0.0479, 0.7985, 0.4611], ["H", "2i", 0.1965, 0.0249, 0.5048], ["H", "2i", 0.2441, 0.8697, 0.5935], ["H", "2i", 0.3019, 0.4633, 0.7261], ["H", "2i", 0.4592, 0.4568, 0.861], ["N", "2i", 0.0778, 0.8097, 0.1882], ["N", "2i", 0.3084, 0.3355, 0.4824], ["N", "2i", 0.3307, 0.6498, 0.0774], ["N", "2i", 0.3473, 0.5069, 0.8326], ["S", "2i", 0.3581, 0.7847, 0.3574], ["F", "2i", 0.071, 0.5593, 0.6629], ["F", "2i", 0.2487, 0.0655, 0.8403], ["F", "2i", 0.4005, 0.1107, 0.1044]], "relaxed_in": "r²SCAN+rVV10", "starting_structure": "a measured one from the Crystallography Open Database"}, "values": {"gap_slope_with_pressure_meV_per_GPa": -109, "gap_slope_with_log_volume_eV": 1.45, "least_direct_gap_slope_with_log_volume_eV": 1.17, "hydrostatic_bulk_modulus_GPa": 13.3}, "ground_state": {"method": "r²SCAN+rVV10", "program": "dft", "energy_above_hull_meV_per_atom": 296, "band_gap_eV": 2.51, "magnetic_order": "none"}, "notes_on_the_results": {"notes": ["With 2% less and more volume (steps of 0.02 in ln V), and the shape and atoms relaxed, the pressure changes by +0.29 and −0.24 GPa, which is a bulk modulus of 13.3 GPa. Each 1% of volume changes a by 0.24%, b by 0.53% and c by 0.24%, and the angles too.", "The r²SCAN+rVV10 gap changes by −30 meV when squeezed and by +28 meV when stretched, so dE/d ln V is 1.45 eV and dE/dP is −108.7 meV per GPa.", "The least direct gap changes by −24 meV when squeezed and by +23 meV when stretched, so its dE/d ln V is 1.17 eV and its dE/dP is −88.0 meV per GPa.", "The remaining notes are on the crystal's structure and ground state.", "Its volume ends 8% smaller than in the measured structure from which it began. The calculation leaves out thermal and zero-point expansion."]}, "run_times": {"this_property": ["r²SCAN+rVV10 relaxation in a fixed cell, 11 runs (46 atoms, 96 k-points): from 47 s (7 steps) to 3.1 min (10 steps) on 16 vCPUs, summing to 20 min.", "r²SCAN+rVV10 single point with band energies, 3 runs (46 atoms, 24 k-points, bands at 81 k-points): 17 to 31 s each on 16 vCPUs, summing to 67 s.", "Together these used 5.5 vCPU-hours."]}}